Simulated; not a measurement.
{"formula": "Ti4Ni2O", "space_group": "Fd-3m", "property": "surface energy and work function", "of": {"face": "(1 1 0)", "terminations": ["2 Ti, with TiO at 0.53 Å beneath it as cut", "Ni, with Ti3Ni2O at 1.31 Å beneath it as cut"]}, "method": {"name": "r²SCAN on a slab", "program": "dft", "known_error": "In our r²SCAN tests on four faces of Fe and Ni, work functions were 0.25 to 1.0 eV too low, and Fe's mean surface energy matched measurement; other magnets' are untested."}, "notes": ["Those differ slightly, which adds to the error of any difference between the runs, and can by itself fail a check.", "The slab was started in the crystal's magnetic order, and no other was tried at the face.", "The surface stress is rough: in our test on one face of a metal, it went from 0.8 to 1.9 N/m with the mesh and the thickness.", "The moments are sizes, for each element's outermost atoms, however deep those lie. Each is within a sphere whose radius is about 0.4 of its atom's shortest bond, so a change in that bond at the face changes the value by that alone.", "The cut breaks 28.9 Ti–Ni (2.43 to 2.95 Å), 28.9 Ti–Ti (2.93 to 3.01 Å) and 6.7 Ti–O (2.10 Å) bonds per nm², for the two new faces together.", "The slab's two sides differ, so its energy and stress are their means, and any pair of numbers is in the order of the terminations.", "The slab is bare and stoichiometric. A learned potential (PET-OMat) chose its cut and starting positions, from which r²SCAN relaxed it, with its middle held. A reconstruction may have been missed, and no other thickness was tried.", "The remaining notes are on the crystal's structure and ground state.", "r²SCAN can give a metal moments that are too large, or that the real one lacks, and can choose the wrong order."], "values": {"mean_surface_energy_J_per_m2": 2.45, "work_function_eV": [3.53, 3.96], "mean_tensile_surface_stress_averaged_over_directions_N_per_m": 1.9, "outer_atoms_move_out_from_slab_middle_A": [{"Ti": -0.21}, {"Ni": -0.22}], "moment_within_spheres_of_topmost_atoms_μB": [{"Ti": 0.87, "Ni": 0.29}, {"Ti": {"least": 0.18, "greatest": 0.62}, "Ni": 0.21}], "their_moment_within_spheres_in_the_crystal_μB": [{"Ti": 0.46, "Ni": 0.42}, {"Ti": {"least": 0.09, "greatest": 0.46}, "Ni": 0.42}]}, "structure": {"origin_choice": 2, "cell": {"a": 11.285}, "sites": [["Ti", "16c", 0, 0, 0], ["Ti", "48f", 0.4416, 0.125, 0.125], ["Ni", "32e", 0.207, 0.207, 0.207], ["O", "16d", 0.5, 0.5, 0.5]], "relaxed_in": "r²SCAN", "starting_structure": "a measured one from the Crystallography Open Database", "slab": {"atoms": 84, "thickness_A": 12.0, "surface_cell": {"a": 7.98, "b": 11.29, "gamma": 90.0}}}, "ground_state": {"method": "r²SCAN", "program": "dft", "energy_above_hull_meV_per_atom": 0, "magnetic_order": "ferromagnetic"}, "run_times": {"this_property": ["The learned potential PET-OMat, first guess at the structure, which DFT may not use (28 atoms): 9 s on 4 vCPUs (AMD EPYC).", "The learned potential PET-OMat, screening and relaxations of candidate slabs, 3 runs (at most 96 atoms): from 72 s (1 face) to 2.2 min (4 faces) on 16 vCPUs (AMD EPYC), summing to 4.9 min.", "r²SCAN relaxation in a fixed cell, with its SCF unconverged (56 atoms, 25 k-points, spin-polarised, cell with vacuum, 2 steps): 53 min on 16 vCPUs (AMD EPYC).", "r²SCAN relaxation in a fixed cell (56 atoms, 25 k-points, spin-polarised, cell with vacuum, 7 steps): 3.6 h on 32 vCPUs (AMD EPYC).", "r²SCAN single point, 5 runs (spin-polarised): from 2.2 min (28 atoms, 490 k-points) to 5.1 min (84 atoms, 35 k-points, cell with vacuum) on 16 vCPUs (AMD EPYC), summing to 17 min.", "r²SCAN relaxation in a fixed cell, 2 runs (spin-polarised, cell with vacuum, 6 steps): 3.2 min (56 atoms, 25 k-points) and 6.5 min (84 atoms, 20 k-points) on 16 vCPUs (AMD EPYC).", "r²SCAN single point (56 atoms, 49 k-points, spin-polarised, cell with vacuum): 7.4 min on 16 vCPUs (AMD EPYC).", "Together these used 141 vCPU-hours.", "These runs were for 3 cuts of its faces together."]}}